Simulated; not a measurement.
{"formula": "Zr2CoZn", "space_group": "P4/mmm", "property": "magnetocrystalline anisotropy and orbital moments", "method": {"name": "r²SCAN with spin–orbit coupling, in the projected form, by second variation, summed by tetrahedra", "program": "dft", "known_error": "On 20 ferromagnetic metals in our tests, given their measured structures and orders, it had the measured easy direction for 16 and the anisotropy constant within a factor of two for 10, but another order can reverse its sign. r²SCAN has no unique form for spins that can tilt. On 60 random magnets with small cells, in the DFT code but with smearing, older PAW data and coarser k-meshes, the spin–orbit part in its multicollinear form, which we trust less, differed from the projected form's by a median of 21%, and had the other sign for 6. In the projected form, second variation came within 10% of self-consistent runs for 56 of the 58 of those that had both."}, "notes": ["The anisotropy is for 0 K, and includes the dipolar energy. We haven't tested the orbital moments against measurements.", "The remaining notes are on the crystal's structure and ground state.", "r²SCAN puts the magnetic metals Cr, Fe and Co too low in energy beside many of their compounds, so one that has been made can seem unstable, most of all where that element is among its competing phases.", "r²SCAN can give a metal moments that are too large, or that the real one lacks, and can choose the wrong order."], "values": {"anisotropy_constant_MJ_per_m3": 0.072, "anisotropy_energy_meV_per_magnetic_atom": 0.031, "easy_axis": "c", "direction_is_clear_of_the_k_point_error": true, "orbital_moments_μB": {"spins along c": {"Co": 0.055}, "spins along a": {"Co": 0.058}}}, "structure": {"cell": {"a": 3.247, "c": 6.634}, "sites": [["Zr", "2g", 0, 0, 0.2401], ["Co", "1c", 0.5, 0.5, 0], ["Zn", "1d", 0.5, 0.5, 0.5]], "relaxed_in": "r²SCAN", "starting_structure": "a calculated one from the Alexandria database"}, "ground_state": {"method": "r²SCAN", "program": "dft", "energy_above_hull_meV_per_atom": 18, "magnetic_order": "antiferromagnetic"}, "notes_on_the_results": {"notes": ["In the calculated order, spins are parallel out to 6.49 Å, and opposed in all of the Co–Co pairs at 6.63 Å and in none at 7.26 Å. The real crystal's pattern can be another.", "Spin–orbit coupling is added to the collinear state by second variation. In r²SCAN the spin moments within atomic spheres are Zr ±0.08, Co ±1.62 μB.", "The easy axis is c. Spins at right angles to it, along a, cost 0.0313 meV per magnetic atom more, so K = 0.072 MJ/m³, to within about 0.012 from the k-points and how they are summed.", "In meV per magnetic atom, the energy along a less that along c is made of +0.067 from spin–orbit coupling in second variation with smearing, −0.011 from removing the smearing and −0.025 from the dipolar fields between the atoms (without a sample's shape). Half the change in each element's spin–orbit energy is Zr +0.110, Co −0.008, Zn −0.037. That splits what two elements cause together equally between them, and would add up to the first part if second order were exact.", "Orbital moments are means over a site's atoms, projected on orthogonalised (Löwdin) atomic orbitals, in second variation, and positive where parallel to the atom's spin.", "The dipolar part is summed over the spin density of the run without spin–orbit coupling. It leaves out each atom's field on itself, taking an atom to be all the points that lie nearest to it. With touching spheres as the atoms, it would be −0.024 meV per magnetic atom, in place of −0.025.", "In its projected form, r²SCAN sees the spin density only along the direction that is being tested, so a tilt of the spins away from that direction has no exchange field.", "The finest k-mesh has 2,304 points. The directions' energies are summed on it by tetrahedra, which have no smearing but converge more slowly with the k-mesh. The density, the spin and orbital moments and the elements' shares have a Gaussian smearing of 0.1 eV. The PAW data and the cutoff, of 561 eV, are the defaults of the DFT code."]}, "run_times": {"this_property": ["r²SCAN single point (8 atoms, 288 k-points, spin-polarised): 16 s on 4 vCPUs (Intel Xeon).", "NumPy and SciPy, dipolar sum over the spin density: 4 s on 4 vCPUs (Intel Xeon).", "r²SCAN single point with force-theorem magnetic anisotropy, continued from the converged state (8 atoms, 288 k-points, 2,304-point k-mesh for the non-self-consistent bands, spin-polarised): 2.0 min on 4 vCPUs (Intel Xeon).", "Together these used 9.4 vCPU-minutes."]}}